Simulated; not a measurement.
{"formula": "HgZnTe2", "space_group": "P-4m2", "property": "point defect", "of": {"defect": "Te on Zn's site"}, "method": {"name": "DD-RSH-CAM supercell at one k-point, with the atoms held where r²SCAN+rVV10 left them after a search in PBEsol, and corrected for its size", "program": "VASP 6.6.1, with our DFT code for the band gap and the permittivities, and pydefect 0.10.1 for the correction"}, "notes": ["Only the nearest neighbours are listed, so longer bonds may be left out.", "The remaining notes are on the crystal's structure and ground state.", "The ground state's two gaps alone don't show whether spin–orbit coupling has inverted the bands.", "Without spin–orbit coupling, a narrow gap in r²SCAN+rVV10 of a compound of Sb, Te, Hg or Tl can be too wide as well as too narrow.", "With spin–orbit coupling a gap in r²SCAN+rVV10 is usually too narrow, unless the bands are inverted, so it needn't be nearer the real one than the gap without."], "caution": "Some of these results are doubtful; see the notes after them.", "structure": {"cell": {"a": 4.439, "c": 6.341}, "sites": [["Hg", "1a", 0, 0, 0], ["Zn", "1c", 0.5, 0.5, 0.5], ["Te", "2g", 0, 0.5, 0.2717]], "relaxed_in": "r²SCAN+rVV10", "starting_structure": "a calculated one from the Materials Project"}, "values": {"host_band_gap_eV": 1.26, "stable_charges": [2, 1, 0], "further_charges_may_be_stable": true, "transition_levels": [{"charges": "+2/+1", "above_valence_band_eV": 0.11, "below_conduction_band_eV": 1.15}, {"charges": "+1/0", "above_valence_band_eV": 0.32, "below_conduction_band_eV": 0.93}]}, "ground_state": {"method": "r²SCAN+rVV10", "program": "our DFT code", "energy_above_hull_meV_per_atom": 11, "magnetic_order": "none"}, "notes_on_the_results": {"notes": ["Charges from +4 to 0 were calculated, in a supercell of 48 atoms whose images lie 11.8 Å apart. There, at one mean-value k-point, away from Γ, VASP relaxed 17 defect structures with PBEsol, and then, with r²SCAN+rVV10, the best at each charge that the defect held. A relaxation stops, often at its first step in the second functional, once it is predicted to gain under 4 meV more in the first or 8 meV in the second, and that gain is counted. One that runs out of steps may have up to 50 meV left. The size correction (after Kumagai and Oba) uses a static permittivity of 14.2 to 17.1 by axis. Across a direct gap of only 0.54 eV that permittivity may be too large, and so the correction too small.", "VASP then ran DD-RSH-CAM on three of the defect's structures and on the perfect cell, with the atoms held. Those are the states that were stable in r²SCAN or might become so, and the hybrid hasn't tested any other charge. The valence-band top is the perfect cell's highest level, moved by r²SCAN's step from its k-point to the true top, and the gap of 1.3 eV is DD-RSH-CAM's by our DFT code. These values leave out spin–orbit coupling, which narrows the ground state's gap by 0.25 eV. DD-RSH-CAM's share of exact exchange falls from 100% at short range to 10% at long range, which is the inverse of the crystal's electronic permittivity, and is half way between at 0.4 Å.", "As the Fermi level rises through the gap, the defect's charge goes from +2 to +1, then 0. (+2/+1) lies 0.11 eV above the valence-band top and 1.15 eV below the conduction-band bottom. (+1/0) lies 0.32 eV above the valence-band top and 0.93 eV below the conduction-band bottom. No negative state was found to be stable in the gap.", "Counting from the valence-band top, the study from r²SCAN+rVV10's energies, in HSE06's gap of 1.0 eV, has (+2/+1) at 0.01 eV; (+1/0) at 0.25 eV. That puts (+2/+1) 0.96 eV and (+1/0) 0.72 eV below HSE06's conduction-band bottom.", "At a charge of +2, it has 4 Te at 2.92 to 2.97 Å, where Zn had 4 Te at 2.65 Å. At a charge of +1, with one unpaired electron and 83% of the atoms' spin on two Te, it has 4 Te at 2.85 to 3.34 Å, where Zn had 4 Te at 2.65 Å, and lies 0.7 Å off the site. At a charge of 0, it has 3 Te at 2.84 to 2.96 Å, where Zn had 4 Te at 2.65 Å (of which 1 Te is now 3.62 Å away), and lies 1.0 Å off the site.", "No run was made at a negative charge, since the search stops where PBEsol shows no level of the defect's own for more electrons, so such a state isn't ruled out. That near the valence-band top, and at so high a charge, (+2/+1) may not lie in the gap at all, given the error of the correction for the cell's size.", "The charge +1 is stable by only 0.11 eV, which is within this method's error, so it may not be stable at all.", "The remaining notes are on the crystal's structure and ground state.", "Another structure of this formula, one built by analogy in space group I-42d, lies 8 meV per atom below the crystal."], "on_the_method": {"known_error": "This sort of defect wasn't checked systematically, but donors' levels deeper than 0.1 eV were 0.4 eV from measured ones on average, and anion vacancies' 0.2 eV."}}, "run_times": {"this_property": ["Our DFT code, r²SCAN DFPT permittivity and Born charges with their ground state (4 atoms, 294 k-points, further k-points of its own for the field's response): 58 s on 4 vCPUs (AMD EPYC).", "Our DFT code, RPA@r²SCAN dielectric matrix at one q-point with its ground state (4 atoms, 4 k-points, 1,122 empty bands, 150 eV screening cutoff): 12 s on 16 vCPUs (Intel Xeon).", "Our DFT code, DD-RSH-CAM single point (4 atoms, 108 k-points): 34 s on 16 vCPUs (Intel Xeon).", "Our DFT code, r²SCAN single point, 2 runs (4 atoms): 7 s (72 k-points) and 8 s (294 k-points) on 4 vCPUs (AMD EPYC).", "Our DFT code, r²SCAN single point with band energies, 2 runs (4 atoms, 245 k-points): 7 s (bands at 3 k-points) and 15 s (bands at 100 k-points) on 4 vCPUs (AMD EPYC).", "Our DFT code, HSE06 single point (4 atoms, 108 k-points): 26 s on 16 vCPUs (Intel Xeon).", "Our DFT code, r²SCAN single point with band energies (4 atoms, 245 k-points, bands at 4 k-points): 8 s on 4 vCPUs (Intel Xeon).", "Our DFT code, r²SCAN DFPT Γ-point phonons, permittivity and Born charges with their ground state (4 atoms, 294 k-points, further k-points of its own for the field's response): 88 s on 16 vCPUs (Intel Xeon).", "pydefect, finite-size charge corrections, 17 runs: 2 to 4 s each on 4 vCPUs, summing to 53 s.", "Its runs, timed or not, include those on the perfect crystal, and the semilocal search for the defect's structures."]}}